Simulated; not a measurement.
{"formula": "AlSnTaO6", "space_group": "P-31c", "property": "spin–orbit splittings at the band edges", "method": {"name": "r²SCAN with spin–orbit coupling", "program": "dft", "known_error": "In our tests on 11 semiconductors with no atom heavier than tellurium, r²SCAN's split-off energies were typically 5% under the measured ones (in Carrier and Wei, arXiv:cond-mat/0403409), while its gaps are usually too narrow, and its spin splittings have had only one test against measurement (Sakano et al., arXiv:1205.3005)."}, "notes": ["The bands, and so the gap, were made self-consistent with spin–orbit coupling, with no atom moved.", "The crystal has an inversion, which with time reversal keeps every level twofold, so no band's spins are split.", "Coordinates of k are in the reciprocal axes of the conventional cell.", "The remaining notes are on the crystal's structure and ground state.", "In a wide-gap oxide of Ti, V, Nb, Ta, Mo or W, the gap in r²SCAN is typically 0 to 15% below the measured edge of absorption, by our tests."], "values": {"r²SCAN_gap_without_the_coupling_eV": 3.33, "r²SCAN_gap_with_the_coupling_eV": 3.33, "valence_top_at": "near k = (0.08, 0, 0)", "conduction_bottom_at": "near k = (0.33, 0.33, 0.38)", "valence_spin_splitting_meV": 0, "valence_spin_splitting_coefficient_α_eV_Å": 0, "conduction_spin_splitting_meV": 0, "conduction_spin_splitting_coefficient_α_eV_Å": 0}, "structure": {"cell": {"a": 4.996, "c": 8.906}, "sites": [["Al", "2c", "1/3", "2/3", 0.25], ["Sn", "2b", 0, 0, 0], ["Ta", "2d", "2/3", "1/3", 0.25], ["O", "12i", 0.0108, 0.35, 0.1327]], "relaxed_in": "r²SCAN", "starting_structure": "a calculated one from the Alexandria database"}, "ground_state": {"method": "r²SCAN", "program": "dft", "energy_above_hull_meV_per_atom": 72, "magnetic_order": "none"}, "notes_on_the_results": {"notes": ["Without the coupling, the valence edge at Γ has three levels within 126 meV. With it, the second pair of levels there lies 120 meV lower than the first, and the third 131 meV lower. The closest fit to one threefold level has a split-off energy of 15 meV. That doesn't count as a value, since unrelated levels can fit so small an energy by chance.", "Without the coupling, the conduction edge isn't a threefold level that lies clear of the other bands, so it gets no split-off energy."]}, "run_times": {"this_property": ["r²SCAN+SOC single point with band energies (18 atoms, 75 k-points, with a search for the band edges over many further k-points): 10 s on 16 vCPUs (AMD EPYC)."]}}